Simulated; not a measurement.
{"formula": "LuVO4", "space_group": "I4_1/a", "property": "elastic stiffness", "method": {"name": "r²SCAN, from the stresses under strains of about 1% with the atoms relaxed, at 0 K", "program": "dft", "known_error": "In our tests of r²SCAN on semiconductors and insulators without moments, the bulk modulus was typically 6% from the measured one (167 crystals), and the shear modulus 4%, mostly too high (57)."}, "notes": ["The constants are the independent ones, in Voigt's notation, with x along a and y in the plane of a and b.", "The first three moduli are a polycrystal's, as Hill's means of Reuss's and Voigt's bounds, and they give the sound speeds and the Debye temperature. The hydrostatic bulk modulus is a single crystal's, in the limit of zero pressure. The minimum conductivity is Cahill's estimate of what vibrations alone would carry in the same solid fully disordered, at high temperature, and isn't the crystal's.", "An elastically stable crystal can still have unstable vibrations.", "The remaining notes are on the crystal's structure and ground state.", "A real form can lie above another if it is made at high pressure or temperature. DFT can also misrank two forms, as r²SCAN puts rutile above anatase, and hcp Co above bcc.", "In our tests on thirteen oxides of pentavalent V, the gap in r²SCAN was from 13% narrower than the measured one to 30% wider, and more often wider."], "structure": {"origin_choice": 2, "cell": {"a": 4.97, "c": 10.991}, "sites": [["Lu", "4a", 0, 0.25, 0.125], ["V", "4b", 0, 0.25, 0.625], ["O", "16f", 0.1502, 0.006, 0.2938]], "relaxed_in": "r²SCAN", "starting_structure": "a calculated one from the Materials Project"}, "values": {"bulk_modulus_GPa": 166, "shear_modulus_GPa": 67.1, "young_modulus_GPa": 177, "poisson_ratio": 0.32, "elastically_stable": true, "elastic_constants_GPa": {"C11": 281, "C12": 134, "C13": 108, "C33": 237, "C44": 62.1, "C66": 75.1, "C16": 29.7}, "density_g_per_cm3": 7.09, "hydrostatic_bulk_modulus_GPa": 164, "bulk_modulus_bounds_GPa": [164, 167], "shear_modulus_bounds_GPa": [64.5, 69.8], "universal_anisotropy_index": 0.43, "bulk_over_shear_modulus": 2.47, "young_moduli_along_x_y_z_GPa": [178, 178, 181], "linear_compressibilities_along_x_y_z_per_TPa": [1.71, 1.71, 2.65], "longitudinal_sound_speed_km_per_s": 6.0, "transverse_sound_speed_km_per_s": 3.08, "mean_sound_speed_km_per_s": 3.45, "debye_temperature_K": 457, "minimum_lattice_thermal_conductivity_W_per_m_K": 1.3}, "measured": ["Measured on LuVO4 (I41/amd): bulk modulus 147 GPa (powder, high-pressure X-ray diffraction in methanol-ethanol).", "Measured on LuVO4 (zircon-type, I41/amd): density 6.266 g/cm³ (single crystal, 296 K, X-ray density, single-crystal X-ray diffraction).", "Measured on LuVO4 (zircon type, I41/amd): density 6.23 g/cm³."], "ground_state": {"method": "r²SCAN", "program": "dft", "energy_above_hull_meV_per_atom": 21, "magnetic_order": "none"}, "notes_on_the_results": {"notes": ["The remaining notes are on the crystal's structure and ground state.", "The crystal's relaxation began in space group C2/c with 12 atoms in the primitive cell, and ended within 0.03 Å of the higher symmetry of space group I4_1/a.", "The crystal lies 21 meV per atom above another structure of this formula, a measured one (COD 9013518) in space group I4_1/amd."]}, "run_times": {"this_property": ["r²SCAN relaxation in a fixed cell for the elastic constants, 4 runs (12 atoms, 128 k-points): from 22 s to 59 s (both of those: 5 steps) on 16 vCPUs (Intel Xeon), summing to 2.4 min.", "r²SCAN relaxation in a fixed cell for the elastic constants (12 atoms, 128 k-points, 1 step): 12 s on 4 vCPUs (Intel Xeon).", "Together these used 39 vCPU-minutes."]}}